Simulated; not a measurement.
{"series": "The ions of SiEt3X, in the gas", "what_changes": "the ligand X", "about": "These values are gathered from the members' own records, and the series may have further members that aren't given here. A pair of members is compared in the methods that have both. The methods disagree on it if two put it in opposite orders, each by more than any stated margin, and it's otherwise too close to tell if one is within that margin. Signs are counted likewise. A percentage is null where the mean size is within the margin. Agreement between methods doesn't show that they're right.", "quantities": [{"quantity": "the vertical ionisation energy, in eV", "methods_and_checks": ["Single points in PySCF, in a triple-zeta basis with diffuse functions (quadruple zeta for CCSD(T)), on ωB97X-D3(BJ) structures, with a shared spin–orbit shift and, unless the value is vertical, zero-point energy. A member may never have been made. The check that follows covers only the members that are marked as within it. On 58 measured vertical ionisation energies of main-group molecules (all closed-shell, and mostly halides, hydrides and organics), ωB97M-V is off by a mean of 0.14 eV (1.3%), which passes the limit of 3% that was set beforehand, as do its trends."], "members": [{"member": "SiHEt3 (X = H)", "ωB97M-V": 9.89, "PBE0-D3(BJ)": 9.56, "r²SCAN-D4": 9.3, "B2GP-PLYP-D3(BJ)": 9.83, "CCSD(T)": 10.03}, {"member": "SiEt4 (X = Et)", "ωB97M-V": 9.62, "PBE0-D3(BJ)": 9.24, "r²SCAN-D4": 8.95, "B2GP-PLYP-D3(BJ)": 9.55}, {"member": "SiEt3Cl (X = Cl)", "ωB97M-V": 9.92, "PBE0-D3(BJ)": 9.55, "r²SCAN-D4": 9.29, "B2GP-PLYP-D3(BJ)": 9.89, "CCSD(T)": 10.08}], "agreement": {"margin": 0.05, "all methods": {"on_each_member's_sign": {"agree": 3, "disagree": 0}, "on_each_pair's_order": {"agree": 2, "disagree": 0, "too_close_to_tell": 1}}, "PBE0-D3(BJ) against ωB97M-V": {"on_each_member's_sign": {"agree": 3, "disagree": 0}, "on_each_pair's_order": {"agree": 2, "disagree": 0, "too_close_to_tell": 1}, "mean_difference": -0.36, "mean_absolute_difference_as_percent_of_the_mean_size": 3.7, "mean_absolute_difference_in_changes_between_members_as_percent_of_their_mean_size": 16.7}, "r²SCAN-D4 against ωB97M-V": {"on_each_member's_sign": {"agree": 3, "disagree": 0}, "on_each_pair's_order": {"agree": 2, "disagree": 0, "too_close_to_tell": 1}, "mean_difference": -0.63, "mean_absolute_difference_as_percent_of_the_mean_size": 6.4, "mean_absolute_difference_in_changes_between_members_as_percent_of_their_mean_size": 26.7}, "B2GP-PLYP-D3(BJ) against ωB97M-V": {"on_each_member's_sign": {"agree": 3, "disagree": 0}, "on_each_pair's_order": {"agree": 2, "disagree": 0, "too_close_to_tell": 1}, "mean_difference": -0.0533, "mean_absolute_difference_as_percent_of_the_mean_size": 0.5, "mean_absolute_difference_in_changes_between_members_as_percent_of_their_mean_size": 13.3}, "CCSD(T) against ωB97M-V": {"on_each_member's_sign": {"agree": 2, "disagree": 0}, "on_each_pair's_order": {"agree": 0, "disagree": 0, "too_close_to_tell": 1}, "mean_difference": 0.15, "mean_absolute_difference_as_percent_of_the_mean_size": 1.5, "mean_absolute_difference_in_changes_between_members_as_percent_of_their_mean_size": null}}}, {"quantity": "the adiabatic ionisation energy, in eV", "methods_and_checks": ["Single points in PySCF, in a triple-zeta basis with diffuse functions (quadruple zeta for CCSD(T)), on ωB97X-D3(BJ) structures, with a shared spin–orbit shift and, unless the value is vertical, zero-point energy. A member may never have been made. Each ion has the lowest form that any start reached. Other isomers weren't searched for, and may lie lower. The check that follows covers only the members that are marked as within it. On 34 measured adiabatic ionisation energies of main-group molecules (mostly small hydrides, halides and alkyls, and none of Ga, In, Sn or Zn), ωB97M-V is off by a mean of 0.16 eV (1.6%), which passes the limit of 3% that was set beforehand, as do its trends."], "members": [{"member": "SiHEt3 (X = H)", "ωB97M-V": 8.91, "PBE0-D3(BJ)": 8.74, "r²SCAN-D4": 8.63, "B2GP-PLYP-D3(BJ)": 8.9, "CCSD(T)": 9.04}, {"member": "SiEt4 (X = Et)", "ωB97M-V": 8.64, "PBE0-D3(BJ)": 8.45, "r²SCAN-D4": 8.34, "B2GP-PLYP-D3(BJ)": 8.62}, {"member": "SiEt3Cl (X = Cl)", "ωB97M-V": 9.07, "PBE0-D3(BJ)": 8.87, "r²SCAN-D4": 8.74, "B2GP-PLYP-D3(BJ)": 9.06, "CCSD(T)": 9.19}], "agreement": {"margin": 0.05, "all methods": {"on_each_member's_sign": {"agree": 3, "disagree": 0}, "on_each_pair's_order": {"agree": 3, "disagree": 0}}, "PBE0-D3(BJ) against ωB97M-V": {"on_each_member's_sign": {"agree": 3, "disagree": 0}, "on_each_pair's_order": {"agree": 3, "disagree": 0}, "mean_difference": -0.187, "mean_absolute_difference_as_percent_of_the_mean_size": 2.1, "mean_absolute_difference_in_changes_between_members_as_percent_of_their_mean_size": 7.0}, "r²SCAN-D4 against ωB97M-V": {"on_each_member's_sign": {"agree": 3, "disagree": 0}, "on_each_pair's_order": {"agree": 3, "disagree": 0}, "mean_difference": -0.303, "mean_absolute_difference_as_percent_of_the_mean_size": 3.4, "mean_absolute_difference_in_changes_between_members_as_percent_of_their_mean_size": 11.6}, "B2GP-PLYP-D3(BJ) against ωB97M-V": {"on_each_member's_sign": {"agree": 3, "disagree": 0}, "on_each_pair's_order": {"agree": 3, "disagree": 0}, "mean_difference": -0.0133, "mean_absolute_difference_as_percent_of_the_mean_size": 0.2, "mean_absolute_difference_in_changes_between_members_as_percent_of_their_mean_size": 2.3}, "CCSD(T) against ωB97M-V": {"on_each_member's_sign": {"agree": 2, "disagree": 0}, "on_each_pair's_order": {"agree": 1, "disagree": 0}, "mean_difference": 0.125, "mean_absolute_difference_as_percent_of_the_mean_size": 1.4, "mean_absolute_difference_in_changes_between_members_as_percent_of_their_mean_size": 6.2}}}, {"quantity": "the peak of the total cross section for ionisation by electrons, in Å²", "methods_and_checks": ["The binary-encounter-Bethe (BEB) model, on PySCF's Hartree–Fock orbitals with its threshold moved to DFT's ionisation energy, or on G₀W₀'s levels from ωB97X-D3(BJ). Both have core potentials beyond Ne. On 13 measured peak cross sections of main-group molecules (etchants, CO2 and halides of Si, Ga, Ge and Sn), BEB on Hartree–Fock's levels is off by a mean of 1.54 Å² (20.6%), and it misses the limits that were set beforehand (20% in values, 50% in their differences, and 85% of those with the right sign). On those 13, BEB on G₀W₀'s levels is off by 22.7%, and misses the limits too. On 7 more (alcohols, oxides of nitrogen and C2H2), which are too few to judge, the two are off by 12.5% and 20.6%, or 16.1% and 19.5% with a rough value for SiMe4."], "members": [{"member": "SiHEt3 (X = H)", "BEB on Hartree–Fock's levels": 20.4, "BEB on G₀W₀'s levels": 22.3}, {"member": "SiEt4 (X = Et)", "BEB on Hartree–Fock's levels": 25.9, "BEB on G₀W₀'s levels": 28.3}, {"member": "SiEt3Cl (X = Cl)", "BEB on Hartree–Fock's levels": 22.7, "BEB on G₀W₀'s levels": 25.0}], "agreement": {"BEB on G₀W₀'s levels against BEB on Hartree–Fock's levels": {"on_each_member's_sign": {"agree": 3, "disagree": 0}, "on_each_pair's_order": {"agree": 3, "disagree": 0}, "mean_difference": 2.2, "mean_absolute_difference_as_percent_of_the_mean_size": 9.6, "mean_absolute_difference_in_changes_between_members_as_percent_of_their_mean_size": 9.1}}}, {"quantity": "the mean static electronic polarisability, in Å³", "methods_and_checks": ["ωB97M-V without its VV10 term, in PySCF, with all electrons in x2c-TZVPPall and diffuse functions. The polarisability is the electronic part alone, from the dipole in small static fields. The check that follows covers only the members that are marked as within it. On 16 measured polarisabilities (of hydrides, halides, three metallocenes and OsO4), ωB97M-V is off by a mean of 0.31 Å³ (3.6%), which passes the limit of 6% that was set beforehand, as do its trends."], "members": [{"member": "SiHEt3 (X = H)", "ωB97M-V": 15.2}, {"member": "SiEt4 (X = Et)", "ωB97M-V": 18.6}, {"member": "SiEt3Cl (X = Cl)", "ωB97M-V": 16.8}]}]}